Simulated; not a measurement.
{"formula": "YMnGa6", "space_group": "P4/mmm", "property": "electric field gradients and quadrupole couplings", "method": {"name": "r²SCAN", "program": "dft", "known_error": "In our tests on 74 crystals, none a known magnet or with a U, 83 quadrupole couplings lay typically 10% from the measured ones, but small ones can be far off, and in four salts with nearly degenerate d orbitals Fe's Mössbauer splittings were mostly 1.6 to 3 times too large."}, "notes": ["The gradients are for atoms at rest. Vzz is the tensor's principal value of largest size. A coupling is the size of eQVzz/h, for the isotope's tabulated quadrupole moment Q (Stone, IAEA, INDC(NDS)-0833, 2021). A site's number counts its element's sites in the structure's order.", "The remaining notes are on the crystal's structure and ground state.", "r²SCAN can give a metal moments that are too large, or that the real one lacks, and can choose the wrong order."], "caution": "Some of these results are doubtful; see the notes after them.", "values": {"sites": {"Y": {"Vzz_1e21_V_per_m2": 5.65, "asymmetry": 0.0}, "Mn": {"Vzz_1e21_V_per_m2": -4.35, "asymmetry": 0.0, "isotope": "55Mn", "quadrupole_coupling_size_MHz": 34.7, "highest_NQR_line_MHz": 10.4}, "Ga1": {"Vzz_1e21_V_per_m2": -0.28, "asymmetry": 0.0, "Vzz_axis": "along c (towards a neighbouring Ga)", "isotope": "69Ga", "quadrupole_coupling_size_MHz": 1.15, "highest_NQR_line_MHz": 0.576}, "Ga2": {"Vzz_1e21_V_per_m2": 4.47, "asymmetry": 0.19, "Vzz_axis": "at right angles to c", "isotope": "69Ga", "quadrupole_coupling_size_MHz": 18.5, "highest_NQR_line_MHz": 9.29}}}, "structure": {"cell": {"a": 4.028, "c": 8.9}, "sites": [["Y", "1a", 0, 0, 0], ["Mn", "1b", 0, 0, 0.5], ["Ga", "2h", 0.5, 0.5, 0.136], ["Ga", "4i", 0, 0.5, 0.3183]], "relaxed_in": "r²SCAN", "starting_structure": "a guess, made by putting other elements into a known structure and scaling its cell"}, "ground_state": {"method": "r²SCAN", "program": "dft", "energy_above_hull_meV_per_atom": 57, "magnetic_order": "antiferromagnetic"}, "notes_on_the_results": {"notes": ["At Ga1, a coarser mesh of k-points changes the gradient by 11%.", "At Ga2, a coarser mesh of k-points changes the gradient by 6%.", "By Löwdin's projections, Ga1's p orbital along the axis of Vzz holds 0.77 electrons, and the two across it 0.80 each on average; Ga2's p orbital along the axis of Vzz holds 0.61 electrons, and the two across it 0.77 each on average. These counts move charge from anions to cations, so they compare only between sites with like neighbours, and to about 0.03 electron. In our tests an imbalance of under 0.2 electron followed the gradient poorly.", "At Y and Mn, a coarser mesh of k-points may change the gradient by up to a quarter, or by 0.04 × 10²¹ V/m² where it is small.", "The gradients are those of the magnetic state, whose order, uneven filling of the orbitals or slight distortion can give a site a gradient or an asymmetry that the structure's symmetry forbids. Where it makes a site's atoms differ, the largest is given. Vzz runs from −0.28 to −0.19 at Ga1, from +4.27 to +4.47 at Ga2 and from +5.38 to +5.65 at Y. An NQR line leaves out the hyperfine field of that order, which would split it."]}, "run_times": {"this_property": ["r²SCAN single point with electric field gradients, 2 runs (32 atoms, spin-polarised): 61 s (162 k-points) and 77 s (100 k-points) on 16 vCPUs (Intel Xeon).", "r²SCAN single point (32 atoms, 144 k-points, spin-polarised): 1.7 min on 16 vCPUs (Intel Xeon).", "Together these used 65 vCPU-minutes."]}}